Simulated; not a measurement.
{"molecule": "CoCl2(NH3)", "what": "The cross section and rate for the ionisation of amminedichlorocobalt by electrons, with its polarisability, in the gas", "formula": "H3Cl2CoN", "ligands": {"NH3": "ammine"}, "about": "Each species is calculated as one molecule in vacuum, in its lowest form found. Molecules are chosen to fill series, and some have never been made.", "series": ["The ions of MCl2(NH3), in the gas", "The ions of CoCl2L (L neutral), in the gas"], "method": {"structure": "The lowest form found of the neutral, a quartet, from starts that the learned potential OrbMol-v2 proposed. It was relaxed in ωB97X-D3(BJ), in PySCF.", "cross_section": "The binary-encounter-Bethe (BEB) model of Kim and Rudd (Phys. Rev. A 50, 3954), a formula with no fitted constant, on the binding and kinetic energies of Hartree–Fock orbitals from PySCF 2.15.1. Those are in def2-TZVP. The level with the largest share (32%) of the orbital that ωB97X-D3(BJ)'s ion lacks is moved to ωB97M-V's vertical ionisation energy, as is any that lies above that, and the others keep Hartree–Fock's energies, which are often too deep. The rates depend strongly on those levels, so they're rougher than the peak. It's the total over all the ions that a collision gives, but leaves out excitation followed by autoionisation. Orbitals of like energies are listed together. Atoms beyond Ne have that basis uncontracted, and SBKJC core potentials, after Huo and Kim (Chem. Phys. Lett. 319, 576). Ionisation from those cores is left out.", "on_G₀W₀'s_levels": "The same sum, on ωB97X-D3(BJ)'s orbitals in that basis, with their binding energies from PySCF's G₀W₀ (density-fitted, by analytic continuation), and with no level moved. Each estimates a band of the photoelectron spectrum, without spin–orbit coupling, though beyond about 20 eV a real band often breaks up into satellites. Levels that DFT puts deeper than 40 eV only keep DFT's energies, and are marked so. A level's make-up is Löwdin's, in the free atoms' orbitals. Each spin has levels of its own, which only roughly stand for the ion's multiplets.", "dipole_and_polarisability": "ωB97M-V without its VV10 term, in PySCF, with all electrons in x2c-TZVPPall and diffuse functions. The polarisability is the electronic part alone, from the dipole in small static fields."}, "checks_against_measurements": ["On 1 measured peak cross section of a transition metal's compound, BEB on Hartree–Fock's levels is off by 0.30 Å² (2.0%), but that is too few to judge. BEB on G₀W₀'s levels is off by 9.7%.", "The rates, and the cross sections away from the peak, aren't checked.", "On 23 measured first photoelectron bands of transition metals' compounds (mostly closed shells), G₀W₀ is off by a mean of 0.25 eV (2.6%) and at most 0.7 eV, which passes the limit of 5% that was set beforehand. Their deeper levels aren't checked.", "On 16 measured polarisabilities (of hydrides, halides, three metallocenes and OsO4), ωB97M-V is off by a mean of 0.31 Å³ (3.6%), which passes the limit of 6% that was set beforehand, as do its trends. It had no case like this one, so this counts as unchecked."], "vertical_ionisation_energy_eV": {"ωB97M-V": 9.66, "PBE0-D3(BJ)": 9.27, "r²SCAN-D4": 8.76, "B2GP-PLYP-D3(BJ)": 9.6, "CCSD(T)": 9.47}, "Hartree–Fock_orbitals_[binding_eV,kinetic_eV,electrons]": [[11.2, 39.9, 1, "moved to the ionisation energy"], [11.3, 31.7, 3], [11.4, 36.5, 1], [11.7, 22.4, 3], [12.3, 25.9, 1], [12.3, 29.7, 1], [12.5, 34.3, 1], [13.2, 32.3, 1], [15.5, 93.7, 1], [15.6, 54.1, 1], [15.9, 200.7, 1], [16.3, 127.1, 1], [18.7, 192.3, 2], [19.8, 37.8, 2], [19.8, 107.8, 2], [20.4, 166.5, 2], [20.7, 200.5, 1], [28.0, 15.5, 3], [28.3, 18.9, 1], [33.8, 49.5, 2], [77.8, 113.9, 3], [87.9, 116.3, 3], [121.8, 60.1, 1], [130.3, 60.9, 1], [425.6, 601.8, 2]], "BEB_cross_section_Å²": {"10 eV": 0.0208, "12 eV": 0.318, "15 eV": 1.97, "20 eV": 4.55, "30 eV": 8.17, "50 eV": 11.3, "70 eV": 12.0, "100 eV": 11.8, "200 eV": 9.6, "500 eV": 5.86, "1000 eV": 3.63}, "its_peak": {"eV": 76, "Å²": 12.0}, "BEB_rate_coefficient_for_Maxwellian_electrons_m³_per_s": {"kT = 2 eV": {"value": 2.7e-16, "with_the_methods'_highest_and_lowest_ionisation_energies": [2.7e-16, 3.2e-16]}, "kT = 3 eV": {"value": 2.4e-15, "with_the_methods'_highest_and_lowest_ionisation_energies": [2.4e-15, 2.7e-15]}, "kT = 5 eV": {"value": 1.6e-14, "with_the_methods'_highest_and_lowest_ionisation_energies": [1.6e-14, 1.7e-14]}, "kT = 10 eV": {"value": 8.3e-14, "with_the_methods'_highest_and_lowest_ionisation_energies": [8.3e-14, 8.6e-14]}}, "on_G₀W₀'s_levels": {"G₀W₀_levels_[binding_eV,kinetic_eV,electrons,make-up]": [[10.0, 94.1, 1, "62% Cl 3p, 34% Co 3d"], [10.4, 70.7, 2, "73% Cl 3p"], [10.6, 47.0, 1, "92% Cl 3p"], [10.6, 54.0, 1, "88% Cl 3p"], [11.2, 25.2, 3, "96% Cl 3p"], [11.3, 43.0, 1, "86% Cl 3p"], [11.6, 158.2, 1, "76% Co 3d, 24% Cl 3p"], [11.7, 43.2, 1, "79% Cl 3p"], [11.8, 28.7, 1, "95% Cl 3p"], [11.9, 79.1, 1, "61% Cl 3p, 33% Co 3d"], [12.8, 80.5, 1, "51% Cl 3p, 34% Co 3d"], [12.9, 163.2, 1, "67% Co 3d"], [13.1, 213.7, 1, "97% Co 3d"], [14.2, 139.4, 1, "60% Co 3d, 21% Cl 3p"], [14.2, 202.6, 1, "93% Co 3d"], [14.6, 43.9, 1, "73% N 2p"], [14.7, 161.8, 1, "71% Co 3d"], [15.5, 140.6, 1, "60% Co 3d, 34% N 2p"], [18.9, 38.2, 4, "66% N 2p, 30% H 1s"], [23.8, 15.9, 4, "93% Cl 3s"], [30.1, 50.4, 2, "61% N 2s, 35% H 1s"], [68.6, 113.8, 3, "100% Co 3p", "DFT's"], [72.9, 115.5, 3, "100% Co 3p", "DFT's"], [106.8, 59.9, 1, "99% Co 3s", "DFT's"], [110.8, 60.5, 1, "99% Co 3s", "DFT's"], [394.3, 601.4, 2, "100% N 1s", "DFT's"]], "BEB_cross_section_Å²": {"10 eV": 0.0011, "12 eV": 0.501, "15 eV": 2.21, "20 eV": 4.9, "30 eV": 8.8, "50 eV": 12.2, "70 eV": 13.1, "100 eV": 13.0, "200 eV": 10.8, "500 eV": 6.71, "1000 eV": 4.18}, "its_peak": {"eV": 81, "Å²": 13.2}, "BEB_rate_coefficient_for_Maxwellian_electrons_m³_per_s": {"kT = 2 eV": 3.2e-16, "kT = 3 eV": 2.7e-15, "kT = 5 eV": 1.8e-14, "kT = 10 eV": 9e-14}, "agreement": "Its first level, at 9.96 eV, is 3% above ωB97M-V's vertical ionisation energy. Its peak is 10% above that on Hartree–Fock's levels, and its rate at kT = 3 eV is 13% above theirs."}, "in_ωB97M-V": {"dipole_moment_D": 5.77, "mean_polarisability_Å³": 10.1}, "atoms_in_ωB97X-D3(BJ)_Å": "Co 0.000 0.000 0.000; Cl -1.038 0.201 -1.879; Cl 1.658 0.314 1.353; N -1.292 -1.113 1.208; H -2.141 -1.362 0.711; H -0.835 -1.965 1.520; H -1.542 -0.585 2.038", "run_times": ["ωB97X-D3(BJ) relaxations of a neutral species, with its vibrations, and its single points in four functionals and with spin–orbit coupling, and its ions at that structure, its Hartree–Fock orbitals and its dipole in small fields, in PySCF (7 atoms): 1,237 s on 4 vCPUs (Intel Xeon).", "ωB97X-D3(BJ) single points of a neutral and its cation, with the neutral's Hartree–Fock orbitals and G0W0 levels, in PySCF (7 atoms): 124 s on 4 vCPUs (AMD EPYC)."]}